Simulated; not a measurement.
{"formula": "V2GaN", "space_group": "R3m", "property": "relaxed structure and formation energy", "method": {"name": "r²SCAN", "program": "dft", "known_error": "On magnetic metals in our tests, it missed measured formation enthalpies by 0.08 eV per atom and volumes by 2% on average. Its competing phases and elements may have used any of our builds. Put on one zero, their energies agreed within 0.13 meV per atom in nine of ten, but about one magnetic run in fifty ended in another state."}, "notes": ["A learned potential took the relaxation's first steps, and DFT finished it. No distortion of lower symmetry was looked for, except any that an order of spins or orbitals brings, so the crystal may be unstable against one.", "The hull is built from a list of measured and predicted phases of these elements, in the same method. Most of those were relaxed by a learned potential and then loosely by DFT, which in a few left the potential's cell as it was.", "In our tests the cohesive energies of 22 transition metals missed by 0.4 eV per atom on average, and a compound carries its elements' errors in proportion.", "The states at the Fermi level are averaged over about 0.1 eV.", "A label such as V1 counts that element's sites, in the structure's order.", "The formation energy is relative to bcc V, α-Ga and N₂ molecules."], "caution": "Some of these results are doubtful; see the notes after them.", "values": {"formation_energy_eV_per_atom": -0.849, "energy_above_hull_meV_per_atom": 21, "cohesive_energy_eV_per_atom": 5.09, "band_gap_eV": 0.0, "states_at_fermi_level_per_eV_per_atom": 0.62, "unenhanced_sommerfeld_coefficient_mJ_per_K2_per_mol_of_atoms": 1.46, "density_g_per_cm3": 6.7, "volume_Å3_per_atom": 11.5, "magnetic_order": "antiferromagnetic", "kind_of_order_is_decided_in_this_method": false, "net_moment_μB_per_formula_unit": 0.0, "dimensions_of_bonding": 3, "is_polar": true, "nearest_neighbours_Å": {"V–N": 2.0, "V–Ga": 2.68}, "neighbours": {"V1": "3 N at 2.00 Å, 3 Ga at 2.68 Å and 9 V (3 at 2.80 and 6 at 2.86 Å)", "V2": "3 N at 2.00 Å, 3 Ga at 2.70 Å and 9 V (3 at 2.80 and 6 at 2.86 Å)", "Ga": "6 V (3 at 2.68 and 3 at 2.70 Å) and 6 Ga at 2.86 Å", "N": "6 V at 2.00 Å [NV₆ octahedron]"}, "lowest_mixture_of_other_formulas": [{"formula": "V2N", "space_group": "P-31m", "share_of_atoms": 0.45, "formation_energy_eV_per_atom": -1.094, "structure_is_from": "the Materials Project"}, {"formula": "V2Ga5", "space_group": "P4/mbm", "share_of_atoms": 0.35, "formation_energy_eV_per_atom": -0.305, "structure_is_from": "the Materials Project"}, {"formula": "VN", "space_group": "P-6m2", "share_of_atoms": 0.2, "formation_energy_eV_per_atom": -1.355, "structure_is_from": "the Materials Project"}], "energy_above_that_mixture_meV_per_atom": 21}, "structure": {"cell": {"a": 2.857, "c": 19.529}, "sites": [["V", "3a", 0, 0, 0], ["V", "3a", 0, 0, 0.2174], ["Ga", "3a", 0, 0, 0.4414], ["N", "3a", 0, 0, 0.6089]], "relaxed_in": "r²SCAN", "before_relaxation": {"source": "a calculated one from the Alexandria database", "space_group": "R3m", "cell": {"a": 2.885, "c": 19.527}, "sites": [["V", "3a", 0, 0, 0], ["V", "3a", 0, 0, 0.2183], ["Ga", "3a", 0, 0, 0.4416], ["N", "3a", 0, 0, 0.6092]]}}, "notes_on_the_results": {"notes": ["Through its 3 N, each V shares edges with 3 V, and corners with 9 V (V–N–V 91 to 180°). That count leaves out Ga.", "Another structure of this formula, one from the Materials Project in space group P6_3/mmc, lies 14 meV per atom below the crystal. That structure has a formation energy of −0.863 eV per atom and 11.7 Å³ per atom, and is listed with 8 atoms in its primitive cell. On its own mesh of k-points, that structure's gap is zero in r²SCAN (a full calculation may find another magnetic order, and a gap that differs by about 1 eV).", "The magnetic order is undecided, since the lowest states are too close to rank with confidence. DFT often gives a metal weak moments that the real one lacks, so this one's may not be real."]}, "run_times": {"relaxation_and_ground_state": ["The learned potential PET-OMat, first guess at the structure, which DFT may not use (4 atoms): 11 s on 4 vCPUs (AMD EPYC).", "r²SCAN single point, 12 runs: from 5 s (4 atoms, 784 k-points, light settings) to 24 s (8 atoms, 392 k-points, spin-polarised, light settings) on 4 vCPUs (AMD EPYC), summing to 2.8 min.", "r²SCAN single point, 2 runs (spin-polarised): 21 s (16 atoms, 200 k-points, light settings) and 46 s (8 atoms, 3,136 k-points) on 16 vCPUs (AMD EPYC).", "r²SCAN relaxation, 3 runs (4 atoms, 1,024 k-points): from 16 s (6 steps) to 26 s (spin-polarised, 5 steps) on 4 vCPUs (AMD EPYC), summing to 58 s.", "r²SCAN relaxation, 3 runs: from 18 s (4 atoms, 6,272 k-points, 5 steps) to 24 s (8 atoms, 450 k-points, spin-polarised, 6 steps) on 16 vCPUs (AMD EPYC), summing to 64 s.", "r²SCAN single point with band energies (8 atoms, 3,136 k-points, bands at 691 k-points, spin-polarised): 62 s on 16 vCPUs (AMD EPYC).", "Together these used 67 vCPU-minutes."]}}